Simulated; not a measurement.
{"formula": "MgPd2As", "space_group": "Pnma", "property": "Bader charges", "method": {"name": "r²SCAN, with Bader's analysis of the density", "program": "our DFT code", "known_error": "In our tests on over 100 crystals, our DFT code's and VASP's mean charges of an element differed by 0.01 e in the median, and by about 0.3 e at most, in perchlorates, where our DFT code's match a calculation with all the electrons."}, "notes": ["A Bader charge is not an oxidation state: in a salt it's usually smaller, and in an alloy it also counts how the atoms share the space.", "Our own script averages the atoms' charges, and gives any maximum of the density on a bond between two like atoms of a non-metal or metalloid to those atoms.", "Electrons between the atoms, as in an electride, count as an atom's unless the density has a maximum there."], "structure": {"cell": {"a": 6.653, "b": 7.117, "c": 5.626}, "sites": [["Mg", "4c", 0.0166, 0.25, 0.1552], ["Pd", "8d", 0.2013, 0.0486, 0.5711], ["As", "4c", 0.3743, 0.25, 0.8683]], "relaxed_in": "r²SCAN", "starting_structure": "a calculated one from the Alexandria database"}, "values": {"mean_charges_e": {"Mg": 1.62, "Pd": -0.64, "As": -0.34}, "mean_basin_volumes_Å3": {"Mg": 6.3, "Pd": 21.0, "As": 18.4}}, "ground_state": {"method": "r²SCAN", "program": "our DFT code", "energy_above_hull_meV_per_atom": 15, "magnetic_order": "none"}, "run_times": {"this_property": ["Our DFT code, r²SCAN single point with Bader charges (16 atoms, 336 k-points): 28 s on 16 vCPUs (Intel Xeon)."]}}